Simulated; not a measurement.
{"formula": "PtSnP", "space_group": "P2_1/c", "property": "relaxed structure and formation energy", "method": {"name": "r²SCAN", "program": "our DFT code", "known_error": "On compounds other than oxides and halides in our tests, it missed measured formation enthalpies by 0.06 eV per atom and volumes by 1.6% on average. Its competing phases and elements may have used any of our builds. Put on one zero, their energies agreed within 0.13 meV per atom in nine of ten, but about one magnetic run in fifty ended in another state."}, "notes": ["A learned potential took the relaxation's first steps, and DFT finished it. No distortion of lower symmetry was looked for, except any that an order of spins or orbitals brings, so the crystal may be unstable against one.", "The values with spin–orbit coupling rest on a further run, with no atom moved. All the others leave it out. In our tests on six compounds, our DFT code and VASP differed by 0.01 eV per atom on average in the coupling's effect on the formation energy.", "The hull is built from a list of measured and predicted phases of these elements, in the same method. Most of those were relaxed by a learned potential and then loosely by DFT, which in a few left the potential's cell as it was.", "In our tests the cohesive energies of 22 transition metals missed by 0.4 eV per atom on average, and a compound carries its elements' errors in proportion.", "The formation energy is relative to fcc Pt, grey Sn and black P (measured enthalpies usually start from red P or else from white P, which lies higher).", "Our list of phases has no other structure of this formula, so none was compared."], "caution": "Some of these results are doubtful; see the notes after them.", "structure": {"cell": {"a": 6.33, "b": 6.295, "c": 6.351, "beta": 113.52}, "sites": [["Pt", "4e", 0.2058, 0.0175, 0.2037], ["Sn", "4e", 0.3425, 0.6265, 0.1404], ["P", "4e", 0.153, 0.1327, 0.8256]], "relaxed_in": "r²SCAN", "before_relaxation": {"source": "a calculated one from the Alexandria database", "space_group": "P2_1/c", "cell": {"a": 6.37, "b": 6.342, "c": 6.388, "beta": 113.44}, "sites": [["Pt", "4e", 0.2047, 0.0188, 0.2039], ["Sn", "4e", 0.3428, 0.6276, 0.1417], ["P", "4e", 0.1534, 0.1333, 0.8262]]}}, "values": {"formation_energy_eV_per_atom": -0.554, "energy_above_hull_meV_per_atom": 62, "cohesive_energy_eV_per_atom": 4.66, "band_gap_eV": 0.0, "states_at_fermi_level_per_eV_per_atom": 0.03, "unenhanced_sommerfeld_coefficient_mJ_per_K2_per_mol_of_atoms": 0.06, "density_g_per_cm3": 9.87, "volume_Å3_per_atom": 19.34, "magnetic_order": "none", "formation_energy_with_spin_orbit_eV_per_atom": -0.544, "band_gap_with_spin_orbit_eV": 0.0, "states_at_fermi_level_with_spin_orbit_per_eV_per_atom": 0.02, "dimensions_of_bonding": 3, "is_polar": false, "nearest_neighbours_Å": {"Pt–P": 2.4, "Sn–P": 2.57}, "neighbours": {"Pt": "3 P at 2.40 Å, 3 Sn (1 at 2.69 and 2 at 2.71 Å) and 1 Pt at 2.85 Å", "Sn": "2 P at 2.57 and 3.34 Å and 3 Pt (1 at 2.69 and 2 at 2.71 Å) [1 more P at 3.46 Å]", "P": "3 Pt at 2.40 Å and 2 Sn at 2.57 and 3.34 Å"}, "shortest_distances_of_other_pairs_Å": {"Sn–Sn": 3.54}, "lowest_mixture_of_other_formulas": [{"formula": "PtP2", "space_group": "Pa-3", "share_of_atoms": 0.5, "formation_energy_eV_per_atom": -0.794, "structure_is_from": "the Materials Project"}, {"formula": "PtSn2", "space_group": "Fm-3m", "share_of_atoms": 0.5, "formation_energy_eV_per_atom": -0.438, "structure_is_from": "the Materials Project"}], "energy_above_that_mixture_meV_per_atom": 62}, "notes_on_the_results": {"notes": ["The states at the Fermi level are averaged over about 0.1 eV. Its bands overlap so little that this average may be what gives it most of them, so they and the Sommerfeld coefficient are only rough.", "Through its 3 P, Pt shares an edge with 1 Pt, and corners with 4 Pt (Pt–P–Pt 126 to 128°). That count leaves out Sn.", "No moments survive from a start with parallel spins.", "Any gap is under 0.05 eV, as the valence and conduction bands touch or nearly do.", "With spin–orbit coupling any gap is at most 0.02 eV.", "Its bands, in r²SCAN, touch or overlap only slightly, and that functional can close a real gap."]}, "run_times": {"relaxation_and_ground_state": ["The learned potential PET-MAD, first guess at the structure, which DFT may not use (12 atoms): 13 s on 4 vCPUs (AMD EPYC).", "Our DFT code, r²SCAN single point, 5 runs (12 atoms): from 7 s (48 k-points, light settings) to 18 s (192 k-points) on 4 vCPUs (AMD EPYC), summing to 63 s.", "Our DFT code, r²SCAN relaxation (12 atoms, 72 k-points, 8 steps): 11 s on 16 vCPUs (AMD EPYC).", "Our DFT code, r²SCAN single point with band energies (12 atoms, 90 k-points, bands at 181 k-points): 14 s on 16 vCPUs (AMD EPYC).", "Our DFT code, r²SCAN single point with band energies, 2 runs (12 atoms, 90 k-points): 15 s (bands at 27 k-points) and 16 s (bands at 42 k-points) on 4 vCPUs (AMD EPYC).", "Our DFT code, r²SCAN single point with density of states (12 atoms, 90 k-points, 720-point k-mesh for the density of states): 9 s on 16 vCPUs (AMD EPYC).", "Our DFT code, r²SCAN+SOC single point with density of states (12 atoms, 90 k-points, 720-point k-mesh for the density of states): 3.0 min on 16 vCPUs (AMD EPYC).", "Our DFT code, r²SCAN+SOC single point with band energies (12 atoms, 90 k-points, bands at 14 k-points): 13 s on 16 vCPUs (AMD EPYC).", "Together these used 68 vCPU-minutes."]}}